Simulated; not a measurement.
{"formula": "RbTbTe2", "space_group": "R-3m", "property": "electric field gradients and quadrupole couplings", "method": {"name": "r²SCAN+rVV10", "program": "our DFT code", "known_error": "In our tests on 74 crystals, 83 quadrupole couplings of various elements lay typically 10% from the measured ones, and within 25% four times in five, though small ones can be far off."}, "notes": ["The gradients are for atoms at rest. Vzz is the tensor's principal value of largest size. A coupling is the size of eQVzz/h, for the isotope's tabulated quadrupole moment Q (Stone, IAEA, INDC(NDS)-0833, 2021).", "Spin–orbit coupling is left out, which can move the gradients at and beside Te. In our tests it moved some heavy elements' by next to nothing, and Bi's in Bi₂Se₃ by over half.", "Any hyperfine field from the 4f moments of Tb is left out.", "The remaining notes are on the crystal's structure and ground state.", "Tb is calculated as trivalent, with its 4f electrons held in the core, so their moment and levels are left out. Its PAW file is pslibrary's, regenerated with an added f projector that was set by agreement with VASP.", "The gap in r²SCAN+rVV10 is typically 20 to 30% too narrow, by our tests.", "With spin–orbit coupling a gap in r²SCAN+rVV10 is usually too narrow, so it needn't be nearer the real one than the gap without.", "The ground state's values with spin–orbit coupling are our DFT code's without it, plus the changes that VASP finds in r²SCAN, since our DFT code can't add it with our PAW files that hold 4f electrons in the core."], "caution": "The crystal's structure or ground state is in some doubt; see the notes after the results.", "structure": {"cell": {"a": 4.493, "c": 25.31}, "sites": [["Rb", "3a", 0, 0, 0], ["Tb", "3b", 0, 0, 0.5], ["Te", "6c", 0, 0, 0.2342]], "relaxed_in": "r²SCAN+rVV10", "starting_structure": "a calculated one, made by putting other elements into a structure from the Materials Project or the Crystallography Open Database and relaxing it with the learned potential PET-OMat"}, "values": {"sites": {"Rb": {"Vzz_1e21_V_per_m2": -3.44, "asymmetry": 0.0, "Vzz_axis": "along c", "isotope": "87Rb", "quadrupole_coupling_size_MHz": 11.1, "highest_NQR_line_MHz": 5.56}, "Tb": {"Vzz_1e21_V_per_m2": null}, "Te": {"Vzz_1e21_V_per_m2": -0.45, "asymmetry": 0.0}}}, "ground_state": {"method": "r²SCAN+rVV10", "program": "our DFT code", "energy_above_hull_meV_per_atom": 0, "magnetic_order_without_4f_moments": "none"}, "notes_on_the_results": {"notes": ["In 10²¹ V/m², Vzz comes out as +0.33 (asymmetry 0.00) at Tb. That isn't given as a value, since the 4f electrons are frozen as a round shell, which leaves out their own gradient.", "The remaining notes are on the crystal's structure and ground state.", "The ground state's band edges weren't searched for again with spin–orbit coupling, so its gap with that may be too wide."]}, "run_times": {"this_property": ["Our DFT code, r²SCAN+rVV10 single point with electric field gradients (4 atoms, 338 k-points): 8 s on 4 vCPUs (Intel Xeon)."]}}